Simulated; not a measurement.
{"formula": "MgAu2Sn", "space_group": "Pm", "property": "orbital make-up of the electronic states", "method": {"name": "r²SCAN, with Löwdin's projections of the states", "program": "our DFT code", "known_error": "In our tests on 61 crystals, our DFT code and VASP agreed within 0.05 eV on a centre and 1 point on a share nine times in ten, but another choice of orbitals often changes a share by 10 to 60% of itself, and typically moves a centre by 0.1 eV, or by 0.3 for an early metal's d and 0.7 for a metal's p."}, "notes": ["Our DFT code projects the states on free atoms' orbitals, made orthogonal by Löwdin's method, and our own script averages over energy, so counts and shares are approximate.", "A shell's centre is the mean energy of the middle 80% of its filled states, over all its element's atoms, and its marks are the means around their 10% and 90% points. Its count includes its share of the bonds, so a formally empty shell has one too.", "Energies are from the Fermi level, and states are counted down to −12 eV, or −17 for Sn 5s and Sn 5p. A shell may have gaps between its marks, so its centre is a mean and needn't be a level. Weight in a distant band can pull a mark far out, and the centre too.", "Densities of states are of both spins, and are converged to about 5%, except beside narrow peaks and in dips. Those at the Fermi level are averaged over about 0.1 eV, so beside a steep edge they take in its tail.", "These states are calculated without spin–orbit coupling, which would split Au 5d and Sn 5p."], "caution": "Some of these results are doubtful; see the notes after them.", "structure": {"cell": {"a": 3.531, "b": 4.293, "c": 5.579, "beta": 107.29}, "sites": [["Mg", "1a", 0, 0, 0], ["Au", "1a", 0.2652, 0, 0.537], ["Au", "1b", 0.4515, 0.5, 0.8886], ["Sn", "1b", 0.7058, 0.5, 0.4005]], "relaxed_in": "r²SCAN", "starting_structure": "a calculated one from the Alexandria database"}, "values": {"filled_shells": {"Au 5d": {"electrons_per_atom": 9.7, "centre_eV": -5.07, "lower_mark_eV": -6.3, "upper_mark_eV": -3.7}, "Sn 5s": {"electrons_per_atom": 1.7, "centre_eV": -7.31, "lower_mark_eV": -10.0, "upper_mark_eV": -1.6}, "Sn 5p": {"electrons_per_atom": 2.9, "centre_eV": -3.82, "lower_mark_eV": -7.2, "upper_mark_eV": -0.6}}, "states_at_the_fermi_level_per_eV_per_atom": 0.34, "mean_states_per_eV_per_atom_in_ranges_from_the_fermi_level": {"−1.5 to 0 eV": 0.33, "−0.3 to 0 eV": 0.32, "0 to 0.3 eV": 0.32, "0 to 1.5 eV": 0.31}, "shares_at_the_fermi_level_percent": {"Sn 5p": 36, "Au 5d": 10, "Sn 5s": 5, "the rest": 49}, "states_at_the_fermi_level_per_eV_per_atom_of_its_element": {"Au 5d": 0.068, "Sn 5s": 0.07, "Sn 5p": 0.48}}, "ground_state": {"method": "r²SCAN", "program": "our DFT code", "energy_above_hull_meV_per_atom": 73, "magnetic_order": "none"}, "notes_on_the_results": {"notes": ["Within 1.5 eV of the Fermi level the density of states, per eV and atom and averaged over about 0.1 eV, is highest (0.37) at −0.65 eV. Within 1.5 eV of the Fermi level it is lowest (0.23) at the lower end of that range.", "The rest of the states lies in shells that aren't named, such as most elements' outer s, or in no orbital, as between the atoms. At the Fermi level it is so large that the named shells are a poor description. Most metals' empty p shells aren't projected on, so their neighbours' counts and shares take in part of that weight.", "The remaining notes are on the crystal's structure and ground state.", "Another structure of this formula, one from Alexandria in space group Cmcm, lies 6 meV per atom below the crystal."]}, "run_times": {"this_property": ["Our DFT code, r²SCAN single point with density of states (4 atoms, 616 k-points, 3,705-point k-mesh for the density of states): 16 s on 16 vCPUs (AMD EPYC)."]}}